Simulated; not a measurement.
{"formula": "K2LiPt2O6", "space_group": "C2/m", "property": "relaxed structure and formation energy", "method": {"name": "r²SCAN", "program": "our DFT code", "known_error": "On oxides and halides in our tests, it missed measured formation enthalpies by 0.07 eV per atom and volumes by 1% on average. Its competing phases and elements may have used any of our builds. Put on one zero, their energies agreed within 0.13 meV per atom in nine of ten, but about one magnetic run in fifty ended in another state."}, "notes": ["A learned potential took the relaxation's first steps, and DFT finished it. No distortion of lower symmetry was looked for, except any that an order of spins or orbitals brings, so the crystal may be unstable against one.", "The values with spin–orbit coupling rest on a further run, with no atom moved and the spins started along c. All the others leave it out. In our tests on six compounds, our DFT code and VASP differed by 0.01 eV per atom on average in the coupling's effect on the formation energy.", "The hull is built from a list of measured and predicted phases of these elements, in the same method. Most of those were relaxed by a learned potential and then loosely by DFT, which in a few left the potential's cell as it was.", "In our tests the cohesive energies of 22 transition metals missed by 0.4 eV per atom on average, and a compound carries its elements' errors in proportion.", "The states at the Fermi level are averaged over about 0.1 eV.", "A label such as O1 counts that element's sites, in the structure's order.", "The formation energy is relative to bcc K, bcc Li, fcc Pt and O₂ molecules.", "Our list of phases has no other structure of this formula, so none was compared.", "Without a U, r²SCAN can turn an insulating oxide or halide with moments into a metal.", "r²SCAN can give a metal moments that are too large, or that the real one lacks, and can choose the wrong order."], "caution": "Some of these results are doubtful; see the notes after them.", "values": {"formation_energy_eV_per_atom": -1.202, "energy_above_hull_meV_per_atom": 6, "cohesive_energy_eV_per_atom": 4.08, "band_gap_eV": 0.0, "states_at_fermi_level_per_eV_per_atom": 0.48, "unenhanced_sommerfeld_coefficient_mJ_per_K2_per_mol_of_atoms": 1.14, "density_g_per_cm3": 6.35, "volume_Å3_per_atom": 13.58, "magnetic_order": "ferromagnetic", "kind_of_order_is_decided_in_this_method": false, "net_moment_μB_per_formula_unit": 0.99, "formation_energy_with_spin_orbit_eV_per_atom": -1.227, "band_gap_with_spin_orbit_eV": 0.0, "dimensions_of_bonding": 3, "is_polar": false, "nearest_neighbours_Å": {"Pt–O": 2.01, "Li–O": 2.15, "K–O": 2.65}, "neighbours": {"K": "6 O (2 at 2.65, 2 at 2.68 and 2 at 2.70 Å)", "Li": "6 O at 2.15 Å [LiO₆ octahedron, angles 79 to 101°]", "Pt": "6 O (4 at 2.01 and 2 at 2.02 Å) [PtO₆ octahedron, angles 80 to 97°]", "O1": "2 Pt at 2.01 Å, 1 Li at 2.15 Å and 2 K at 2.70 Å", "O2": "2 Pt at 2.01 and 2.02 Å, 1 Li at 2.15 Å and 2 K at 2.65 and 2.68 Å"}, "shortest_distances_of_other_pairs_Å": {"K–K": 2.99, "Li–Pt": 3.06, "Pt–Pt": 3.08, "K–Li": 3.46, "K–Pt": 3.53}, "lowest_mixture_of_other_formulas": [{"formula": "K3Pt2O6", "space_group": "R-3", "share_of_atoms": 0.5, "formation_energy_eV_per_atom": -1.151, "structure_is_by_analogy": true}, {"formula": "Li2PtO3", "space_group": "C2", "share_of_atoms": 0.273, "formation_energy_eV_per_atom": -1.495, "structure_is_from": "the Materials Project"}, {"formula": "K2Pt3O7", "space_group": "Pnma", "share_of_atoms": 0.182, "formation_energy_eV_per_atom": -1.0, "structure_is_by_analogy": true}, {"formula": "KO2", "space_group": "P2_1/c", "share_of_atoms": 0.045, "formation_energy_eV_per_atom": -0.941, "structure_is_from": "the Materials Project"}], "energy_above_that_mixture_meV_per_atom": 6}, "structure": {"cell": {"a": 5.296, "b": 9.349, "c": 6.247, "beta": 104.93}, "sites": [["K", "4g", 0, 0.16, 0], ["Li", "2c", 0, 0, 0.5], ["Pt", "4h", 0, 0.3354, 0.5], ["O", "4i", 0.3028, 0, 0.3273], ["O", "8j", 0.2255, 0.1771, 0.6691]], "relaxed_in": "r²SCAN", "before_relaxation": {"source": "a guess, made by putting other elements into another crystal's structure, and relaxing or resizing it with learned potentials", "space_group": "C2/m", "cell": {"a": 5.305, "b": 9.306, "c": 6.264, "beta": 105}, "sites": [["K", "4g", 0, 0.1593, 0], ["Li", "2c", 0, 0, 0.5], ["Pt", "4h", 0, 0.3347, 0.5], ["O", "4i", 0.2972, 0, 0.3308], ["O", "8j", 0.2247, 0.1758, 0.6684]]}}, "notes_on_the_results": {"notes": ["Through its 6 O, Li shares edges with 6 Pt. Through its 6 O, Pt shares edges with 3 Li and 3 Pt. That count leaves out K.", "The relaxed crystal is itself among the listed phases, one built by analogy with a form of K₂ZnPt₂O₆.", "The magnetic order is undecided, since the lowest states are too close to rank with confidence.", "Its Fermi level lies about 0.4 eV below a gap of about 2.0 eV, with 1 hole between them for every 11 atoms.", "Its states at the Fermi level have no value with spin–orbit coupling, since the ground state and the further runs with it and without it don't all have the same net moment, which may or may not be the coupling's doing.", "The moments vanish in a run with spin–orbit coupling, so the magnetic order that is given may exist only without it."]}, "run_times": {"relaxation_and_ground_state": ["The learned potential PET-MAD, first guess at the structure, which DFT may not use (11 atoms): 12 s on 4 vCPUs (AMD EPYC).", "Our DFT code, r²SCAN single point, 6 runs (11 atoms): from 5 s (120 k-points, light settings) to 23 s (120 k-points, spin-polarised, light settings) on 4 vCPUs (AMD EPYC), summing to 68 s.", "Our DFT code, r²SCAN single point, 12 runs (spin-polarised): from 8 s (22 atoms, 72 k-points, light settings) to 24 s (22 atoms, 320 k-points) on 16 vCPUs, summing to 2.4 min.", "Our DFT code, r²SCAN relaxation (11 atoms, 240 k-points, spin-polarised, 6 steps): 19 s on 16 vCPUs (AMD EPYC).", "Our DFT code, r²SCAN single point with band energies, 2 runs (11 atoms, 640 k-points, spin-polarised): 14 s (bands at 38 k-points) and 30 s (bands at 428 k-points) on 16 vCPUs (AMD EPYC).", "Our DFT code, r²SCAN single point with density of states (11 atoms, 144 k-points, 1,152-point k-mesh for the density of states, spin-polarised): 14 s on 16 vCPUs (Intel Xeon).", "Our DFT code, r²SCAN+SOC single point with density of states, 2 runs (11 atoms, 144 k-points, 1,152-point k-mesh for the density of states): 46 to 53 s each on 16 vCPUs (AMD EPYC).", "Our DFT code, r²SCAN+SOC single point with density of states (11 atoms, 144 k-points, 1,152-point k-mesh for the density of states): 2.3 min on 32 vCPUs (AMD EPYC).", "Together these used 2.7 vCPU-hours."]}}